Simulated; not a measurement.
{"formula": "Pd9Au2Sn", "space_group": "P4/mmm", "property": "orbital make-up of the electronic states", "method": {"name": "r²SCAN, with Löwdin's projections of the states", "program": "our DFT code", "known_error": "In our tests on 61 crystals, our DFT code and VASP agreed within 0.05 eV on a centre and 1 point on a share nine times in ten, but another choice of orbitals often changes a share by 10 to 60% of itself, and typically moves a centre by 0.1 eV, or by 0.3 for an early metal's d and 0.7 for a metal's p."}, "notes": ["Our DFT code projects the states on free atoms' orbitals, made orthogonal by Löwdin's method, and our own script averages over energy, so counts and shares are approximate.", "A shell's centre is the mean energy of the middle 80% of its filled states, over all its element's atoms, and its marks are the means around their 10% and 90% points. Its count includes its share of the bonds, so a formally empty shell has one too.", "Energies are from the Fermi level, and states are counted down to −12 eV, or −17 for Sn 5s and Sn 5p. A shell may have gaps between its marks, so its centre is a mean and needn't be a level. Weight in a distant band can pull a mark far out, and the centre too.", "Densities of states are of both spins, and are converged to about 5%, except beside narrow peaks and in dips. Those at the Fermi level are averaged over about 0.1 eV, so beside a steep edge they take in its tail.", "The rest of the states lies in shells that aren't named, such as most elements' outer s, or in no orbital, as between the atoms. Most metals' empty p shells aren't projected on, so their neighbours' counts and shares take in part of that weight.", "These states are calculated without spin–orbit coupling, which would split Au 5d and Sn 5p."], "values": {"filled_shells": {"Pd 4d": {"electrons_per_atom": 9.3, "centre_eV": -2.41, "lower_mark_eV": -4.7, "upper_mark_eV": -0.6}, "Au 5d": {"electrons_per_atom": 9.7, "centre_eV": -4.03, "lower_mark_eV": -5.3, "upper_mark_eV": -1.3}, "Sn 5s": {"electrons_per_atom": 1.3, "centre_eV": -8.12, "lower_mark_eV": -9.6, "upper_mark_eV": -1.9}, "Sn 5p": {"electrons_per_atom": 2.4, "centre_eV": -4.28, "lower_mark_eV": -5.9, "upper_mark_eV": -1.5}}, "states_at_the_fermi_level_per_eV_per_atom": 0.8, "mean_states_per_eV_per_atom_in_ranges_from_the_fermi_level": {"−1.5 to 0 eV": 1.65, "−0.3 to 0 eV": 1.17, "0 to 0.3 eV": 0.53, "0 to 1.5 eV": 0.34}, "shares_at_the_fermi_level_percent": {"Pd 4d": 87, "Au 5d": 3, "Sn 5p": 2, "Sn 5s": 1, "the rest": 7}, "states_at_the_fermi_level_per_eV_per_atom_of_its_element": {"Pd 4d": 0.93, "Au 5d": 0.14, "Sn 5s": 0.089, "Sn 5p": 0.19}}, "structure": {"cell": {"a": 4.01, "c": 11.696}, "sites": [["Pd", "1a", 0, 0, 0], ["Pd", "2e", 0, 0.5, 0.5], ["Pd", "2g", 0, 0, 0.333], ["Pd", "4i", 0, 0.5, 0.1652], ["Au", "2h", 0.5, 0.5, 0.334], ["Sn", "1c", 0.5, 0.5, 0]], "relaxed_in": "r²SCAN", "starting_structure": "a calculated one from the Alexandria database"}, "ground_state": {"method": "r²SCAN", "program": "our DFT code", "energy_above_hull_meV_per_atom": 14, "magnetic_order": "none"}, "notes_on_the_results": {"notes": ["Within 1.5 eV of the Fermi level the density of states, per eV and atom and averaged over about 0.1 eV, is highest (2.12) at the lower end of that range. Within 1.5 eV of the Fermi level it is lowest (0.21) at +1.35 eV."]}, "run_times": {"this_property": ["Our DFT code, r²SCAN single point with density of states (12 atoms, 243 k-points, 1,536-point k-mesh for the density of states): 14 s on 16 vCPUs (AMD EPYC)."]}}